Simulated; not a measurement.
{"formula": "Y2SnAs", "space_group": "Cmcm", "property": "relaxed structure and formation energy", "method": {"name": "r²SCAN+rVV10", "program": "dft"}, "notes": ["A learned potential took the relaxation's first steps, and DFT finished it. No distortion of lower symmetry was looked for, except any that an order of spins or orbitals brings, so the crystal may be unstable against one.", "The values with spin–orbit coupling rest on a further run, with no atom moved. All the others leave it out.", "The hull is built from a list of measured and predicted phases of these elements, in the same method. Most of those were relaxed by a learned potential and then loosely by DFT, which in a few left the potential's cell as it was.", "In our tests the cohesive energies of 22 transition metals missed by 0.4 eV per atom on average, and a compound carries its elements' errors in proportion.", "The states at the Fermi level are averaged over about 0.1 eV.", "A label such as Y1 counts that element's sites, in the structure's order.", "Our list of phases has no other structure of this formula, so none was compared."], "structure": {"cell": {"a": 4.309, "b": 23.023, "c": 4.191}, "sites": [["Y", "4c", 0, 0.0677, 0.25], ["Y", "4c", 0, 0.3115, 0.25], ["Sn", "4c", 0, 0.4532, 0.25], ["As", "4c", 0, 0.1887, 0.25]], "relaxed_in": "r²SCAN+rVV10", "before_relaxation": {"source": "a calculated one from the Alexandria database", "space_group": "Cmcm", "cell": {"a": 4.331, "b": 23.146, "c": 4.221}, "sites": [["Y", "4c", 0, 0.0679, 0.25], ["Y", "4c", 0, 0.3114, 0.25], ["Sn", "4c", 0, 0.4531, 0.25], ["As", "4c", 0, 0.1888, 0.25]]}}, "values": {"formation_energy_eV_per_atom": -1.329, "energy_above_hull_meV_per_atom": 32, "cohesive_energy_eV_per_atom": 5.13, "band_gap_eV": 0.0, "states_at_fermi_level_per_eV_per_atom": 0.35, "unenhanced_sommerfeld_coefficient_mJ_per_K2_per_mol_of_atoms": 0.83, "density_g_per_cm3": 5.93, "volume_Å3_per_atom": 25.99, "magnetic_order": "none", "formation_energy_with_spin_orbit_eV_per_atom": -1.33, "band_gap_with_spin_orbit_eV": 0.0, "states_at_fermi_level_with_spin_orbit_per_eV_per_atom": 0.35, "dimensions_of_bonding": 3, "is_polar": false, "nearest_neighbours_Å": {"Y–As": 2.79, "Sn–Sn": 3.01}, "neighbours": {"Y1": "1 As at 2.79 Å and 6 Sn (4 at 3.04 and 2 at 3.41 Å)", "Y2": "5 As (1 at 2.83 and 4 at 3.01 Å) and 1 Sn at 3.26 Å", "Sn": "2 Sn at 3.01 Å and 7 Y (4 at 3.04, 1 at 3.26 and 2 at 3.41 Å)", "As": "6 Y (1 at 2.79, 1 at 2.83 and 4 at 3.01 Å) [AsY₆ octahedron]"}, "shortest_distances_of_other_pairs_Å": {"Y–Y": 3.76}, "lowest_mixture_of_other_formulas": [{"formula": "YAs", "space_group": "Fm-3m", "share_of_atoms": 0.5, "formation_energy_eV_per_atom": -1.831, "structure_is_from": "the Materials Project"}, {"formula": "YSn", "space_group": "Cmcm", "share_of_atoms": 0.5, "formation_energy_eV_per_atom": -0.891, "structure_is_by_analogy": true}], "energy_above_that_mixture_meV_per_atom": 32}, "notes_on_the_results": {"notes": ["Through its 1 As, Y1 shares corners with 5 Y (Y–As–Y 90 to 180°). Through its 5 As, Y2 shares edges with 8 Y, and corners with 9 Y (Y–As–Y 90 to 180°). That count leaves out Sn.", "The formation energy is relative to hcp Y (ferromagnetic in r²SCAN+rVV10, unlike the real metal; the moments lower that metal by about 40 meV per Y atom), grey Sn and grey As.", "No lower state came from starting with parallel or opposed spins."], "on_the_method": {"known_error": "On compounds with a large volume per atom in our tests, it missed measured formation enthalpies by 0.06 eV per atom and volumes by 1.7% on average. Its competing phases and elements may have used any of our builds. Put on one zero, their energies agreed within 0.13 meV per atom in nine of ten, but about one magnetic run in fifty ended in another state."}}, "run_times": {"relaxation_and_ground_state": ["The learned potential PET-MAD, first guess at the structure, which DFT may not use (8 atoms): 16 s on 4 vCPUs (Intel Xeon).", "r²SCAN+rVV10 single point, 8 runs (8 atoms): from 10 s (270 k-points, light settings) to 21 s (144 k-points, spin-polarised, light settings) on 4 vCPUs (AMD EPYC), summing to 1.9 min.", "r²SCAN+rVV10 single point, 5 runs: from 9 s (8 atoms, 480 k-points) to 19 s (16 atoms, 135 k-points, spin-polarised, light settings) on 16 vCPUs (AMD EPYC), summing to 74 s.", "r²SCAN+rVV10 relaxation (8 atoms, 243 k-points, 5 steps): 8 s on 16 vCPUs (AMD EPYC).", "r²SCAN+rVV10 single point with band energies (8 atoms, 270 k-points, bands at 214 k-points): 13 s on 16 vCPUs (AMD EPYC).", "r²SCAN+rVV10 single point with density of states (8 atoms, 100 k-points, 800-point k-mesh for the density of states): 13 s on 16 vCPUs (AMD EPYC).", "r²SCAN+rVV10+SOC single point with density of states (8 atoms, 100 k-points, 800-point k-mesh for the density of states): 25 s on 16 vCPUs (AMD EPYC).", "Together these used 44 vCPU-minutes."]}}